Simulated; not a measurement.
{"formula": "FeAsO4", "space_group": "Imma", "property": "electric field gradients and quadrupole couplings", "method": {"name": "r²SCAN+U (U = 2.5 eV on Fe)", "program": "dft", "known_error": "In our tests on 74 crystals, none a known magnet or with a U, 83 quadrupole couplings lay typically 10% from the measured ones, but small ones can be far off, and in four salts with nearly degenerate d orbitals Fe's Mössbauer splittings were mostly 1.6 to 3 times too large."}, "notes": ["The gradients are for atoms at rest. Vzz is the tensor's principal value of largest size. A coupling is the size of eQVzz/h, for the isotope's tabulated quadrupole moment Q (Stone, IAEA, INDC(NDS)-0833, 2021). A site's number counts its element's sites in the structure's order.", "The gradients are those of the magnetic state, whose order, uneven filling of the orbitals or slight distortion can give a site a gradient or an asymmetry that the structure's symmetry forbids. Where it makes a site's atoms differ, the largest is given. An NQR line leaves out the hyperfine field of that order, which would split it.", "The remaining notes are on the crystal's structure and ground state.", "A real form can lie above another if it is made at high pressure or temperature. DFT can also misrank two forms, as r²SCAN puts rutile above anatase, and hcp Co above bcc.", "In our tests on oxides, the gap in r²SCAN with a U missed measured ones by 0.5 eV on average, and was about as often too wide as too narrow.", "r²SCAN+U can choose the wrong magnetic order, or give one to a crystal that really has none."], "caution": "Some of these results are doubtful; see the notes after them.", "structure": {"cell": {"a": 10.82, "b": 13.55, "c": 6.554}, "sites": [["Fe", "4a", 0, 0, 0], ["Fe", "8g", 0.25, 0.136, 0.25], ["As", "4e", 0, 0.25, 0.0692], ["As", "8g", 0.25, 0.5731, 0.25], ["O", "8h", 0, 0.1447, 0.9373], ["O", "8i", 0.1275, 0.25, 0.2245], ["O", "16j", 0.1361, 0.0156, 0.2093], ["O", "16j", 0.2185, 0.1395, 0.5449]], "relaxed_in": "r²SCAN+U (U = 2.5 eV on Fe)", "starting_structure": "a measured one from the Crystallography Open Database"}, "values": {"sites": {"Fe1": {"Vzz_1e21_V_per_m2": -2.26, "asymmetry": 0.81}, "Fe2": {"Vzz_1e21_V_per_m2": 4.75, "asymmetry": 0.97}, "As1": {"Vzz_1e21_V_per_m2": -7.86, "asymmetry": 0.23, "Vzz_axis": "along b", "isotope": "75As", "quadrupole_coupling_size_MHz": 59.1, "highest_NQR_line_MHz": 29.8}, "As2": {"Vzz_1e21_V_per_m2": -10.2, "asymmetry": 0.85, "Vzz_axis": "at 33° to its shortest bond (to O)", "isotope": "75As", "quadrupole_coupling_size_MHz": 76.5, "highest_NQR_line_MHz": 42.6}, "O1": {"Vzz_1e21_V_per_m2": 14.3, "asymmetry": 0.25, "isotope": "17O", "quadrupole_coupling_size_MHz": 8.83, "highest_NQR_line_MHz": 2.62}, "O2": {"Vzz_1e21_V_per_m2": 11.8, "asymmetry": 0.66, "isotope": "17O", "quadrupole_coupling_size_MHz": 7.32, "highest_NQR_line_MHz": 2.05}, "O3": {"Vzz_1e21_V_per_m2": 10.9, "asymmetry": 0.82, "isotope": "17O", "quadrupole_coupling_size_MHz": 6.75, "highest_NQR_line_MHz": 1.84}, "O4": {"Vzz_1e21_V_per_m2": 14.6, "asymmetry": 0.17, "isotope": "17O", "quadrupole_coupling_size_MHz": 9.01, "highest_NQR_line_MHz": 2.69}}}, "ground_state": {"method": "r²SCAN+U", "program": "dft", "energy_above_hull_meV_per_atom": 13, "magnetic_order": "antiferromagnetic"}, "notes_on_the_results": {"notes": ["By Löwdin's projections, As1's p orbital along the axis of Vzz holds 0.66 electrons, and the two across it 0.65 each on average; As2's p orbital along the axis of Vzz holds 0.67 electrons, and the two across it 0.65 each on average. These counts move charge from anions to cations, so they compare only between sites with like neighbours, and to about 0.03 electron. In our tests an imbalance of under 0.2 electron followed the gradient poorly.", "Where the asymmetry is near 1, Vzz's sign and axis say little.", "The remaining notes are on the crystal's structure and ground state.", "The crystal lies 13 meV per atom above another structure of this formula, one from our own calculations in space group Pbcn."]}, "run_times": {"this_property": ["r²SCAN+U single point with electric field gradients (72 atoms, 54 k-points, spin-polarised): 91 s on 16 vCPUs (AMD EPYC).", "r²SCAN+U single point (72 atoms, 54 k-points, spin-polarised): 2.3 min on 16 vCPUs (AMD EPYC).", "Together these used 61 vCPU-minutes."]}}